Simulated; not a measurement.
{"material": "amorphous SiO₂/largely crystalline HfO₂ with an oxide layer of 50% Nb and 50% Ta", "family": "dipole layers between amorphous silica and largely crystalline hafnia", "design": {"dopant": "Nb", "codopant": "Ta", "share": 50}, "added_cations_1e14_per_cm2": {"Nb": 3.63, "Ta": 3.63}, "method": "Learned potentials made this structure. NEP89 quenched the two films, and PET-MAD relaxed them, and then, with every mass set to 25 u, melted the middle of the stack at 5000 K, held it at 3200 K for 4.5 ps, cooled it to 1400 K in 9 ps and then to 100 K, and relaxed it. r²SCAN at 500 eV (PAW, Γ point, dipole correction) then relaxed it for up to 12 steps, towards 0.12 eV/Å. Atoms tagged 0 stayed where the potentials put them, and those tagged 2 moved as one body. The undoped stacks' and crystalline oxides' values were calculated beforehand in the DFT code, with the same PAW files. A threshold shift is the vacuum step of a blank, which is the same stack with a layer of HfO₂, less this stack's.", "check_against_measurements": "This method missed its check: for six elements, differences between mean shifts were 0.32 V off, where 0.25 was allowed and predicting no change gives 0.44. That supports a large change's direction, and not its size. The other quantities are unchecked. No measured shift was compared for Nb.", "limits": "There is no silicon channel, gate metal or fixed charge, and the layer was put at the interface by hand. The potentials have no explicit long-range electrostatics. PET-MAD's energies favour large dipoles more than r²SCAN's do, so it probably exaggerates differences between layers. The slab's free faces can set its gap. The melt's height is fixed by an assumed volume for each oxide, which the added thickness mostly repeats.", "note": "This is one small glass. Its step scatters from glass to glass by 0.6 to 1.2 V, depending on the layer, so only the mean of many is a prediction. A state's shares are as the DFT code divides it among the atoms, and another division would give other shares.", "zero_of_the_shifts": "The blank only adds HfO₂ to HfO₂, which should shift nothing, yet its vacuum step lies 0.26 ± 0.05 V from that of the stack with no layer, for an unknown cause. So the zero of these shifts is unsure by about that much, and those from the blank were mostly more negative than the measured ones. This layer's mean shift is negative from the blank and positive from the stack with no layer, so the calculation doesn't show which way it moves a threshold.", "threshold_shift_of_all_cells_V": {"mean": -0.201, "standard_error": 0.067, "cells": 128, "mean_from_the_stack_with_no_layer": 0.063}, "r2SCAN": {"vacuum_step_hafnia_less_silica_eV": -1.599, "slab_gap_eV": 3.269, "highest_filled_state_shares": {"O": 0.96, "Si": 0.0, "Hf": 0.03, "Ta": 0.0, "Nb": 0.01}, "lowest_empty_state_shares": {"O": 0.35, "Si": 0.0, "Hf": 0.05, "Ta": 0.08, "Nb": 0.52}, "threshold_shift_V": 0.21, "largest_force_left_eV_per_angstrom": 0.146, "dopants": {"Nb": {"effective_coordination_number": 5.13, "oxygen_bond_angstrom": 1.959, "share_of_its_oxygens_on_Si": 0.05, "share_of_its_oxygens_on_Hf": 0.86}, "Ta": {"effective_coordination_number": 5.41, "oxygen_bond_angstrom": 1.955, "share_of_its_oxygens_on_Si": 0.2, "share_of_its_oxygens_on_Hf": 0.7}}, "Si_O_Si_bridges": 45, "oxygens_on_one_Si": 6, "O_O_bonds": 0}, "structure_from_the_learned_potentials": {"cell_angstrom": [10.5, 10.5, 30.0], "elements": "O O O Si O O Si Si O O O O O O Si O O Si Si O O O Si O O Si Si Si Si O O O Si Si O O O O O O O O O Si O Si O O O O O O Si Si Si O Si O Si O Si O O Si O Si Si O O O O O O O Hf O O O Hf O O O Hf O O O O Hf Hf Hf O Hf Hf Hf O Hf Hf O Hf O Hf Hf O O O Hf Hf O O O O O Hf O O O Hf O O O Hf Hf O Hf O Hf Hf O O O O O O O O O Hf O O O O O O O Ta O O O O Nb O O O O O Nb O O Ta O O Nb O O Ta O O O Nb Ta O O", "tags": "0010101110110011100001100000111101010111100011001100110001111111000011002121222112111212221121211121112122122111121222122221211111122211222212121111111111111111111111111111", "positions_angstrom": [[1.993, 1.491, 8.999], [4.124, 2.274, 7.602], [2.394, 8.741, 13.193], [9.264, 4.665, 6.078], [8.757, 9.224, 10.377], [5.684, 2.677, 5.571], [4.605, 9.947, 9.653], [4.931, 1.194, 11.859], [8.1, 1.214, 10.263], [8.797, 4.752, 7.633], [7.123, 8.651, 12.398], [0.754, 5.533, 9.37], [2.145, 7.383, 8.063], [10.11, 0.345, 8.755], [6.42, 5.118, 11.023], [9.73, 8.277, 12.617], [3.278, 3.53, 9.931], [0.971, 0.713, 7.992], [4.201, 2.12, 5.997], [4.209, 0.537, 5.635], [8.827, 8.846, 6.088], [4.118, 2.51, 12.213], [8.651, 10.474, 9.347], [0.707, 1.694, 6.709], [6.186, 9.282, 6.067], [2.077, 8.446, 6.83], [9.853, 7.606, 6.398], [4.667, 9.713, 6.455], [3.687, 3.868, 11.465], [4.651, 7.853, 12.181], [7.191, 4.686, 12.376], [6.703, 4.389, 9.576], [0.854, 7.152, 9.027], [8.208, 3.967, 13.414], [7.365, 2.613, 7.702], [4.87, 4.932, 11.33], [4.688, 10.034, 8.044], [4.843, 0.942, 10.245], [0.96, 6.531, 12.886], [0.81, 7.874, 10.475], [8.784, 10.322, 18.633], [10.065, 7.369, 8.024], [2.804, 2.816, 5.424], [7.881, 3.848, 8.619], [5.846, 9.018, 10.117], [8.01, 1.418, 11.891], [1.689, 9.894, 7.434], [1.978, 3.761, 7.701], [9.506, 6.065, 11.1], [6.654, 6.677, 10.753], [3.549, 8.567, 6.154], [7.71, 10.076, 8.091], [3.561, 9.078, 12.144], [10.187, 4.761, 10.337], [2.926, 2.761, 8.569], [8.186, 3.61, 5.405], [1.425, 3.113, 6.315], [3.313, 9.351, 10.51], [8.578, 9.204, 12.003], [8.778, 0.178, 12.584], [6.05, 8.017, 11.374], [8.706, 2.684, 12.553], [6.498, 3.814, 17.575], [0.01, 7.182, 11.741], [9.304, 6.249, 5.661], [7.235, 2.443, 6.08], [7.643, 9.903, 6.48], [7.726, 0.898, 5.789], [9.125, 3.703, 9.727], [0.434, 3.974, 11.535], [0.268, 4.088, 5.745], [0.856, 7.983, 5.846], [8.305, 4.785, 24.542], [1.856, 6.76, 18.43], [1.761, 3.032, 24.166], [3.612, 3.511, 15.254], [8.303, 1.285, 24.538], [0.29, 10.033, 22.781], [9.676, 8.282, 23.068], [1.527, 1.413, 20.13], [9.46, 8.367, 20.987], [0.288, 3.034, 22.779], [7.994, 9.934, 20.486], [6.94, 1.15, 20.658], [2.157, 8.775, 16.403], [3.012, 10.04, 22.583], [1.777, 8.215, 20.73], [1.762, 10.033, 24.169], [1.762, 6.531, 24.162], [7.012, 6.532, 24.17], [1.567, 4.671, 20.456], [2.717, 3.066, 20.521], [4.428, 8.285, 23.065], [2.592, 10.002, 20.451], [3.056, 8.285, 24.535], [5.328, 1.34, 19.384], [8.55, 6.684, 20.339], [4.372, 8.624, 20.767], [7.009, 3.032, 24.167], [1.642, 5.495, 14.989], [8.213, 2.914, 20.48], [8.584, 6.978, 16.596], [0.613, 1.284, 24.595], [4.191, 4.576, 20.947], [3.056, 4.782, 24.533], [9.676, 1.283, 23.067], [10.397, 1.088, 18.874], [5.865, 8.286, 24.595], [5.538, 3.032, 22.777], [9.462, 1.238, 20.855], [4.033, 3.051, 18.92], [6.316, 3.297, 19.956], [1.823, 7.572, 14.719], [3.014, 6.534, 22.579], [3.686, 6.841, 15.278], [5.54, 6.534, 22.78], [4.423, 1.282, 23.067], [0.615, 4.786, 24.592], [7.084, 6.621, 15.349], [8.264, 10.033, 22.584], [7.011, 10.033, 24.167], [9.674, 4.783, 23.068], [8.306, 8.283, 24.54], [2.513, 6.409, 20.484], [0.615, 8.28, 24.593], [4.04, 10.113, 16.92], [5.503, 7.332, 16.211], [6.877, 7.496, 17.793], [5.735, 9.362, 15.967], [8.397, 9.058, 16.236], [4.258, 6.396, 19.484], [8.262, 6.533, 22.584], [0.29, 6.532, 22.773], [5.864, 4.783, 24.592], [4.048, 1.281, 20.988], [8.985, 2.68, 18.616], [4.427, 4.783, 23.063], [5.862, 1.282, 24.593], [3.009, 3.028, 22.58], [3.055, 1.284, 24.543], [9.561, 7.262, 18.51], [8.26, 3.036, 22.583], [6.338, 9.822, 19.035], [5.542, 10.034, 22.774], [0.925, 4.501, 13.306], [3.636, 0.081, 18.827], [5.539, 0.978, 17.367], [8.033, 1.329, 16.501], [7.043, 8.121, 20.676], [7.34, 10.251, 17.114], [0.588, 1.643, 17.079], [7.596, 3.533, 14.861], [6.655, 5.908, 19.689], [6.456, 1.417, 12.3], [9.552, 4.807, 13.74], [0.828, 8.079, 17.788], [0.954, 9.735, 18.761], [2.671, 4.508, 12.521], [5.568, 7.871, 19.403], [2.972, 0.9, 15.814], [2.02, 3.929, 17.189], [8.007, 3.374, 16.749], [1.037, 2.861, 14.364], [9.104, 4.782, 20.859], [1.893, 2.378, 15.962], [4.302, 10.439, 12.655], [4.437, 8.272, 17.848], [4.716, 5.471, 17.237], [5.247, 4.671, 19.125], [3.187, 4.998, 16.149], [8.961, 4.953, 16.854], [0.073, 7.463, 16.034]]}, "structure_after_r2SCAN": {"cell_angstrom": [10.5, 10.5, 30.0], "elements": "O O O Si O O Si Si O O O O O O Si O O Si Si O O O Si O O Si Si Si Si O O O Si Si O O O O O O O O O Si O Si O O O O O O Si Si Si O Si O Si O Si O O Si O Si Si O O O O O O O Hf O O O Hf O O O Hf O O O O Hf Hf Hf O Hf Hf Hf O Hf Hf O Hf O Hf Hf O O O Hf Hf O O O O O Hf O O O Hf O O O Hf Hf O Hf O Hf Hf O O O O O O O O O Hf O O O O O O O Ta O O O O Nb O O O O O Nb O O Ta O O Nb O O Ta O O O Nb Ta O O", "tags": "0010101110110011100001100000111101010111100011001100110001111111000011002121222112111212221121211121112122122111121222122221211111122211222212121111111111111111111111111111", "positions_angstrom": [[1.993, 1.491, 8.999], [4.124, 2.274, 7.602], [2.433, 8.721, 13.084], [9.264, 4.665, 6.078], [8.81, 9.19, 10.37], [5.684, 2.677, 5.571], [4.67, 10.0, 9.64], [5.039, 1.223, 11.846], [8.1, 1.168, 10.233], [8.797, 4.752, 7.633], [7.206, 8.682, 12.405], [0.765, 5.529, 9.329], [2.145, 7.383, 8.063], [10.11, 0.345, 8.755], [6.411, 5.206, 10.923], [9.783, 8.216, 12.611], [3.329, 3.512, 9.92], [0.971, 0.713, 7.992], [4.201, 2.12, 5.997], [4.209, 0.537, 5.635], [8.827, 8.846, 6.088], [4.39, 2.633, 12.182], [8.665, 10.437, 9.336], [0.707, 1.694, 6.709], [6.186, 9.282, 6.067], [2.077, 8.446, 6.83], [9.853, 7.606, 6.398], [4.667, 9.713, 6.455], [3.783, 3.909, 11.416], [4.738, 7.933, 12.161], [7.2, 4.684, 12.222], [6.685, 4.451, 9.5], [0.854, 7.152, 9.027], [8.243, 3.97, 13.215], [7.365, 2.613, 7.702], [4.853, 5.085, 11.23], [4.688, 10.034, 8.044], [4.911, 0.992, 10.232], [1.036, 6.441, 12.759], [0.828, 7.877, 10.463], [8.923, 9.992, 18.111], [10.065, 7.369, 8.024], [2.804, 2.816, 5.424], [7.881, 3.848, 8.619], [5.935, 9.115, 10.124], [8.091, 1.373, 11.852], [1.689, 9.894, 7.434], [1.978, 3.761, 7.701], [9.523, 6.036, 11.054], [6.716, 6.757, 10.695], [3.549, 8.567, 6.154], [7.71, 10.076, 8.091], [3.611, 9.124, 12.081], [10.2, 4.741, 10.272], [2.926, 2.761, 8.569], [8.186, 3.61, 5.405], [1.425, 3.113, 6.315], [3.376, 9.379, 10.457], [8.673, 9.195, 12.001], [8.931, 0.176, 12.546], [6.135, 8.09, 11.354], [8.778, 2.705, 12.36], [6.601, 3.409, 17.218], [0.039, 7.138, 11.697], [9.304, 6.249, 5.661], [7.235, 2.443, 6.08], [7.643, 9.903, 6.48], [7.726, 0.898, 5.789], [9.111, 3.686, 9.711], [0.484, 3.91, 11.408], [0.268, 4.088, 5.745], [0.856, 7.983, 5.846], [8.395, 4.442, 24.026], [2.167, 6.144, 17.713], [1.85, 2.689, 23.65], [3.553, 3.422, 15.026], [8.392, 0.942, 24.022], [0.379, 9.69, 22.265], [9.765, 7.939, 22.551], [1.651, 1.084, 19.661], [9.6, 8.045, 20.493], [0.377, 2.691, 22.263], [8.131, 9.613, 19.97], [7.074, 0.828, 20.15], [2.322, 8.554, 16.198], [3.102, 9.697, 22.067], [1.897, 7.748, 19.712], [1.851, 9.69, 23.652], [1.851, 6.188, 23.646], [7.102, 6.189, 23.654], [1.674, 4.28, 19.926], [2.846, 2.689, 19.988], [4.517, 7.942, 22.548], [2.713, 9.685, 19.874], [3.145, 7.942, 24.018], [5.475, 1.031, 18.88], [8.686, 6.343, 19.864], [4.466, 8.318, 20.27], [7.098, 2.689, 23.651], [1.616, 5.325, 14.878], [8.338, 2.582, 19.997], [8.763, 6.713, 16.156], [0.702, 0.94, 24.078], [4.262, 4.266, 20.443], [3.145, 4.439, 24.016], [9.765, 0.94, 22.551], [10.524, 0.767, 18.376], [5.954, 7.943, 24.078], [5.627, 2.688, 22.26], [9.575, 0.895, 20.361], [4.199, 2.712, 18.434], [6.439, 3.01, 19.597], [1.939, 7.401, 14.504], [3.104, 6.191, 22.062], [3.755, 6.593, 14.989], [5.63, 6.191, 22.264], [4.512, 0.939, 22.551], [0.704, 4.442, 24.076], [7.281, 6.322, 14.897], [8.353, 9.69, 22.067], [7.1, 9.69, 23.65], [9.763, 4.44, 22.551], [8.395, 7.94, 24.024], [2.692, 5.936, 19.937], [0.704, 7.937, 24.077], [4.179, 9.806, 16.401], [5.666, 6.988, 15.748], [7.079, 7.222, 17.321], [5.831, 9.012, 15.453], [8.495, 8.775, 15.666], [4.465, 6.079, 19.048], [8.352, 6.19, 22.068], [0.38, 6.189, 22.256], [5.953, 4.44, 24.075], [4.17, 0.937, 20.472], [9.108, 2.358, 18.147], [4.516, 4.44, 22.546], [5.951, 0.939, 24.077], [3.098, 2.685, 22.063], [3.144, 0.941, 24.026], [9.801, 6.922, 18.13], [8.349, 2.693, 22.066], [6.487, 9.506, 18.557], [5.631, 9.691, 22.258], [0.952, 4.382, 13.187], [3.773, -0.221, 18.318], [5.698, 0.642, 16.88], [8.161, 1.05, 16.002], [7.185, 7.795, 20.202], [7.487, 9.953, 16.592], [0.7, 1.296, 16.609], [7.592, 3.385, 14.576], [6.842, 5.583, 19.154], [6.564, 1.279, 12.337], [9.573, 4.801, 13.617], [1.091, 7.7, 17.587], [1.08, 9.492, 18.359], [2.707, 4.45, 12.459], [5.718, 7.58, 18.92], [3.137, 0.676, 15.39], [2.062, 3.523, 16.998], [8.137, 3.083, 16.378], [1.038, 2.677, 14.081], [9.236, 4.446, 20.378], [2.042, 2.142, 15.591], [4.286, 10.513, 12.612], [4.627, 7.972, 17.388], [4.892, 5.163, 16.829], [5.426, 4.347, 18.668], [3.112, 4.851, 16.072], [9.038, 4.69, 16.552], [0.24, 7.325, 15.8]]}, "run_times": ["melt and quench of 2 cells with the learned potential PET-MAD, 64 runs (172 atoms): 2,566 to 5,999 s each on 4 vCPUs (AMD EPYC, Intel Xeon).", "r²SCAN relaxation, 128 runs (172 atoms): 135 to 1,030 s each on 16 vCPUs (AMD EPYC, Intel Xeon).", "HSE06 single point, 4 runs (172 atoms): 442 to 1,088 s each on 16 vCPUs (AMD EPYC, Intel Xeon)."]}